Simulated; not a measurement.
{"formula": "CoGe2", "space_group": "Cmce", "property": "phonon spectrum", "method": {"name": "harmonic phonons by finite displacements in r²SCAN", "program": "The DFT code for the forces and phonopy 4.13 for the interpolation, with our own scripts for the force constants and sums", "known_error": "In our tests on crystals that r²SCAN makes metals without moments, the entropy at 298 K was typically 2% from the measured one and at worst 13% too low (13 crystals), the highest optical frequency at Γ, without any longitudinal shift, typically 4% and at worst 14% (14), and the zone's boundary wasn't tested."}, "notes": ["The force constants are from frozen waves at 6 distinct wavevectors, on a superlattice that is at least 11 Å across.", "The electrons are smeared by 0.15 eV, which weakens any anomaly that comes from the Fermi surface.", "The sums over the modes are given whether or not the crystal survives to each temperature, and leave out anharmonicity, thermal expansion and the electrons' part.", "The k-points can move a metal's low modes far: in our tests a denser mesh raised one by half in one metal, and made a large imaginary one real in another.", "An instability that the Fermi surface causes between the calculated wavevectors could be missed, as could a weak one to a uniform strain.", "The Debye temperature is that of a Debye spectrum with the same mean frequency, and can lie far from the usual one, which rests on the sound waves.", "The dispersion's lines are in the reciprocal axes of the conventional cell, and run from Γ up to the wave that doubles the primitive cell. A point with * is interpolated, which is least sure for the lowest branches, and can make a real mode imaginary.", "Wavevectors q are in the reciprocal axes of the conventional cell.", "The remaining notes are on the crystal's structure and ground state.", "r²SCAN puts the magnetic metals Cr, Fe and Co too low in energy beside many of their compounds, so one that has been made can seem unstable, most of all where that element is among its competing phases."], "values": {"has_imaginary_modes": false, "highest_frequency_cm-1": 294, "optical_frequencies_at_gamma_cm-1": [117, 118, 120, 120, 120, 142, 142, 146, 152, 154, 157, 162, 165, 166, 167, 170, 171, 173, 201, 221, 221, 227, 231, 231, 232, 233, 235, 238, 253, 256, 258, 286, 294], "frequencies_at_zone_boundary_cm-1": {"q = (1, 0, 0)": [73, 75, 85, 85, 113, 120, 120, 121, 138, 149, 152, 154, 156, 157, 158, 159, 164, 167, 185, 188, 194, 197, 198, 198, 212, 224, 232, 232, 232, 233, 237, 251, 259, 261, 284, 294], "q = (0, 0, 1/2)": [80, 80, 85, 85, 127, 127, 133, 133, 148, 148, 151, 151, 154, 154, 162, 162, 175, 175, 181, 181, 182, 182, 213, 213, 218, 218, 234, 234, 238, 238, 245, 245, 261, 261, 289, 289], "q = (1/2, 1/2, 0)": [89, 89, 94, 94, 118, 118, 128, 128, 140, 140, 157, 157, 161, 161, 165, 165, 179, 179, 181, 181, 188, 188, 217, 217, 220, 220, 225, 225, 231, 231, 249, 249, 258, 258, 288, 288], "q = (1, 0, 1/2)": [95, 95, 100, 100, 112, 112, 122, 122, 138, 138, 162, 162, 164, 164, 174, 174, 181, 181, 184, 184, 201, 201, 204, 204, 222, 222, 225, 225, 227, 227, 247, 247, 257, 257, 288, 288], "q = (1/2, 1/2, 1/2)": [104, 104, 113, 113, 115, 115, 116, 116, 121, 121, 140, 140, 169, 169, 179, 179, 185, 185, 186, 186, 202, 202, 206, 206, 209, 209, 221, 221, 242, 242, 251, 251, 264, 264, 286, 286]}, "dispersion_cm-1": {"(ζ, 0, 0)": {"ζ = 0": [0, 0, 0, 117, 118, 119, 120, 120, 142, 142, 146, 152, 154, 157, 162, 165, 166, 167, 170, 171, 173, 201, 221, 221, 227, 231, 231, 231, 233, 235, 238, 253, 256, 258, 286, 294], "ζ = 1/2*": [43, 43, 80, 104, 105, 120, 121, 126, 135, 137, 150, 150, 155, 158, 160, 165, 166, 175, 176, 176, 180, 196, 213, 214, 226, 226, 230, 230, 234, 235, 235, 252, 258, 260, 285, 293], "ζ = 1": [73, 75, 85, 85, 113, 120, 120, 121, 138, 149, 152, 154, 156, 157, 158, 159, 164, 167, 185, 188, 194, 197, 198, 198, 212, 224, 232, 232, 232, 233, 237, 251, 259, 261, 284, 294]}, "(0, ζ, 0)": {"ζ = 0": [0, 0, 0, 117, 118, 119, 120, 120, 142, 142, 146, 152, 154, 157, 162, 165, 166, 167, 170, 171, 173, 201, 221, 221, 227, 231, 231, 231, 233, 235, 238, 253, 256, 258, 286, 294], "ζ = 1/2*": [79, 86, 97, 99, 114, 116, 121, 136, 142, 147, 152, 156, 161, 162, 165, 173, 175, 177, 182, 184, 187, 195, 204, 213, 221, 222, 225, 225, 234, 236, 247, 250, 257, 257, 288, 289], "ζ = 1": [73, 75, 85, 85, 113, 120, 120, 121, 138, 149, 152, 154, 156, 157, 158, 159, 164, 167, 185, 188, 194, 197, 198, 198, 212, 224, 232, 232, 232, 233, 237, 251, 259, 261, 284, 294]}, "(0, 0, ζ)": {"ζ = 0": [0, 0, 0, 117, 118, 119, 120, 120, 142, 142, 146, 152, 154, 157, 162, 165, 166, 167, 170, 171, 173, 201, 221, 221, 227, 231, 231, 231, 233, 235, 238, 253, 256, 258, 286, 294], "ζ = 1/4*": [43, 47, 82, 107, 110, 121, 126, 137, 138, 141, 148, 149, 155, 155, 160, 170, 171, 173, 175, 176, 177, 201, 205, 217, 222, 233, 233, 235, 237, 239, 241, 241, 253, 266, 287, 291], "ζ = 1/2": [80, 80, 85, 85, 127, 127, 133, 133, 148, 148, 151, 151, 154, 154, 162, 162, 175, 175, 181, 181, 182, 182, 213, 213, 218, 218, 234, 234, 238, 238, 245, 245, 261, 261, 289, 289]}}, "density_of_states": {"bin_width_cm-1": 20, "percent_of_modes": [0, 0, 1, 2, 4, 9, 10, 11, 13, 10, 10, 13, 8, 3, 6]}, "mean_frequency_cm-1": 182, "mean_frequency_by_element_cm-1": {"Co": 205, "Ge": 170}, "debye_temperature_of_the_mean_frequency_K": 349, "widest_gap_cm-1": 18, "branch_groups": [{"branches": 34, "range_cm-1": [0, 266], "kinetic_energy_percent": {"Ge": 70, "Co": 30}}, {"branches": 2, "range_cm-1": [284, 294], "kinetic_energy_percent": {"Co": 83, "Ge": 17}}], "zero_point_energy_meV_per_atom": 33.8, "vibrational_free_energy_meV_per_atom": {"50 K": 34, "100 K": 31, "200 K": 15, "298 K": -12, "600 K": -136, "1000 K": -360}, "vibrational_entropy_J_per_K_mol_atoms": {"50 K": 1.9, "100 K": 8.7, "200 K": 21.5, "298 K": 30.5, "600 K": 47.3, "1000 K": 59.9}, "isochoric_heat_capacity_J_per_K_mol_atoms": {"50 K": 5.2, "100 K": 14.6, "200 K": 21.5, "298 K": 23.3, "600 K": 24.5, "1000 K": 24.8}, "isochoric_specific_heat_at_298_K_J_per_g_K": 0.342, "mean_on_site_force_constant_N_per_m": {"Co": 159, "Ge": 135}, "rms_displacement_along_one_axis_at_298_K_Å": {"Co": 0.07, "Ge": 0.073}, "rms_displacement_along_one_axis_at_0_K_Å": {"Co": 0.04, "Ge": 0.039}, "rms_displacement_by_axis_at_298_K_Å": {"Co": {"a": 0.067, "b": 0.071, "c": 0.071}, "Ge": {"a": 0.076, "b": 0.071, "c": 0.071}}}, "structure": {"cell": {"a": 10.793, "b": 5.6, "c": 5.607}, "sites": [["Co", "8d", 0.117, 0, 0], ["Ge", "8e", 0.25, 0.2481, 0.25], ["Ge", "8f", 0, 0.1585, 0.3415]], "relaxed_in": "r²SCAN", "starting_structure": "a calculated one from the Materials Project"}, "ground_state": {"method": "r²SCAN", "program": "dft", "energy_above_hull_meV_per_atom": 60, "magnetic_order": "none"}, "notes_on_the_results": {"notes": ["The zone's boundary is listed only where a wave doubles the cell. The softest mode there has 74% of its kinetic energy on Ge and 26% on Co, and moves the atoms mostly along b. Ge moves furthest."]}, "run_times": {"this_property": ["r²SCAN single point, 49 runs: from 21 s (12 atoms, 720 k-points) to 2.4 min (24 atoms, 360 k-points) on 16 vCPUs (AMD EPYC), summing to 83 min.", "phonopy, phonon spectrum and thermal properties from given force constants (12 atoms): 2 s on 4 vCPUs (AMD EPYC).", "phonopy, phonon density of states from given force constants (12 atoms): 1 s on 4 vCPUs (AMD EPYC).", "phonopy, phonon dispersion from given force constants (12 atoms): 2 s on 4 vCPUs (AMD EPYC).", "Together these used 22 vCPU-hours."]}}